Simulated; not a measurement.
{"formula": "GaNbS2", "space_group": "P-6m2", "property": "band gap", "method": {"name": "HSE06, without phonons or spin–orbit coupling", "program": "dft", "known_error": "In our tests HSE06 closed several narrow gaps, of up to 0.3 eV, and an optical one of 0.75 eV. A zero can also be false where the real crystal has a lower symmetry."}, "notes": ["The calculation keeps the crystal's symmetry, so it could miss a gap that needs orbitals or charges to order, or atoms to pair."], "structure": {"cell": {"a": 3.348, "c": 7.627}, "sites": [["Ga", "1a", 0, 0, 0], ["Nb", "1b", 0, 0, 0.5], ["S", "2h", "1/3", "2/3", 0.2934]], "relaxed_in": "r²SCAN", "starting_structure": "a calculated one from the Alexandria database"}, "values": {"band_gap_eV": 0.0}, "ground_state": {"method": "r²SCAN", "program": "dft", "energy_above_hull_meV_per_atom": 133, "band_gap_eV": 0.0, "magnetic_order": "none"}, "run_times": {"this_property": ["HSE06 single point with band energies (4 atoms, 256 k-points, bands at 2 k-points): 13 s on 16 vCPUs (AMD EPYC).", "HSE06 single point (4 atoms, 256 k-points): 9 s on 16 vCPUs (AMD EPYC).", "Together these used 5.9 vCPU-minutes."]}}